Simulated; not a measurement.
{"formula": "MgTi2O5", "space_group": "Cmcm", "property": "the elastic constants, and the bulk, shear and Young's moduli, in HSE06", "method": {"name": "small strains in HSE06, starting from the crystal as relaxed in HSE06", "program": "dft", "run_in": "HSE06", "as_run": ["The DFT code strained the relaxed crystal in HSE06. Its stresses are corrected for a coarse k-mesh by runs of r²SCAN."], "in_general": "The crystal is relaxed in HSE06, with D3 dispersion if its ground state is in HSE06+D3 or has layers, chains or molecules, and strained slightly along each independent direction, in its magnetic order. Each cell's atoms are relaxed on a coarse k-mesh, and r²SCAN's change of stress on a fine one corrects for that, except in magnetic, correlated or nearly gapless insulators. The moduli are Hill's means at 0 K. The DFT code relaxes the crystal and each strained cell's atoms, and gives the stresses. Our own scripts combine them and fit the constants.", "caveats": ["Real samples have Mg and Ti partly exchanged. This is the fully ordered structure."]}, "notes": ["The DFT code strained the relaxed crystal in HSE06. Its stresses are corrected for a coarse k-mesh by runs of r²SCAN."], "values": {"bulk_modulus_in_HSE06_in_GPa": 183, "shear_modulus_in_HSE06_in_GPa": 82, "Young's_modulus_in_HSE06_in_GPa": 213}, "structure": {"cell": {"a": 3.716, "b": 9.701, "c": 10.001}, "sites": [["Mg", "4c", 0, 0.1953, 0.25], ["Ti", "8f", 0, 0.1327, 0.567], ["O", "4c", 0, 0.7843, 0.25], ["O", "8f", 0, 0.046, 0.1122], ["O", "8f", 0, 0.3134, 0.0619]], "relaxed_in": "HSE06", "starting_structure": "a calculated one from the Materials Project"}, "notes_on_the_results": {"notes": ["Elastic constants in GPa (atoms relaxed under strains of about 1%, x along a and y in the plane of a and b): C₁₁ = 337, C₁₂ = 160, C₁₃ = 116, C₂₂ = 305, C₂₃ = 96.6, C₃₃ = 276, C₄₄ = 83.6, C₅₅ = 94.6, C₆₆ = 57.4.", "A polycrystal, by Hill's mean: bulk modulus 183 GPa, shear modulus 81.8 GPa, Young's modulus 213 GPa, Poisson's ratio 0.31.", "Held at the hybrid's lattice and not its own, and with its atoms relaxed, r²SCAN gives a bulk modulus of 183 GPa and a shear modulus of 79.6 GPa."]}, "run_times": {"this_calculation": ["r²SCAN relaxation in a fixed cell for the elastic constants, 7 runs (16 atoms, 108 k-points): from 19 s to 68 s (both of those: 6 steps) on 16 vCPUs, summing to 4.8 min.", "HSE06 relaxation in a fixed cell for the elastic constants, 6 runs (16 atoms, 24 k-points): from 86 s to 3.9 min (both of those: 4 steps) on 16 vCPUs, summing to 15 min.", "r²SCAN single point for the elastic constants, 12 runs (16 atoms): from 8 s (24 k-points) to 25 s (108 k-points) on 4 vCPUs (AMD EPYC), summing to 3.2 min.", "Together these used 5.6 vCPU-hours."]}}